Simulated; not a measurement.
{"series": "Conductors on both sides of 7 atomic planes of W(110)", "what_changes": "the conductor, and with it the match of the lattices", "about": "These values are gathered from the members' own records, and the series may have further members that aren't given here. A pair of members is compared in the methods that have both. The methods disagree on it if two put it in opposite orders, each by more than any stated margin, and it's otherwise too close to tell if one is within that margin. Signs are counted likewise. A percentage is null where the mean size is within the margin. Agreement between methods doesn't show that they're right.", "quantities": [{"quantity": "the specific resistance at 300 K, in fΩ m²", "methods_and_checks": ["Landauer transmission at zero bias between perfect leads, by plane-wave DFT, with every method on one structure. The value is 1/G − (1/G₁ + 1/G₂)/2, where G₁ and G₂ are the ballistic conductances of the two leads alone. This method missed its lab check. On sharp joins of 27 pairs of elemental metals, the main method differed from the resistances measured in cold, mostly sputtered multilayers by a factor of 1.8 on average, with 16 too high, and several off by over threefold. A magnet counted by a quarter of the sum of its two spins' resistances. Without the 4 pairs that mix most in those samples the mean factor was 1.6. Where two pairs' measurements differ by over 75%, it ordered them rightly 83% of the time. Through a layer of h-BN it was many orders of magnitude under the one measurement, whose transferred sheet may not have been in clean contact. We found no usable measurement for a conducting liner, a residue or a compound's join."], "members": [{"member": "Cu(111)", "note": "9:7:9 cells of Cu:W:Cu, with their closest rows 7° apart and strains of up to 1.7%.", "r²SCAN": 3.98, "PBEsol": 3.39, "LAK": 5.19}, {"member": "Ir(111)", "note": "15:14:15 cells of Ir:W:Ir, with their closest rows 11° apart and strains of up to 1.8%.", "r²SCAN": 2.47, "PBEsol": 2.25, "LAK": 2.7, "PBEsol+SOC": 2.67}, {"member": "Mo(110)", "note": "4:4:4 cells of Mo:W:Mo, with their closest rows 0° apart and strains of up to 0.4%.", "r²SCAN": 0.482, "PBEsol": 0.401, "LAK": 0.666}, {"member": "Rh(111)", "note": "6:5:6 cells of Rh:W:Rh, with their closest rows 19° apart and strains of up to 2.6%.", "r²SCAN": 2.38, "PBEsol": 2.21, "LAK": 2.62}], "agreement": {"margin": 0.02, "all methods": {"on_each_member's_sign": {"agree": 4, "disagree": 0}, "on_each_pair's_order": {"agree": 6, "disagree": 0}}, "PBEsol against r²SCAN": {"on_each_member's_sign": {"agree": 4, "disagree": 0}, "on_each_pair's_order": {"agree": 6, "disagree": 0}, "mean_difference": -0.265, "mean_absolute_difference_as_percent_of_the_mean_size": 11.4, "mean_absolute_difference_in_changes_between_members_as_percent_of_their_mean_size": 14.9}, "LAK against r²SCAN": {"on_each_member's_sign": {"agree": 4, "disagree": 0}, "on_each_pair's_order": {"agree": 6, "disagree": 0}, "mean_difference": 0.466, "mean_absolute_difference_as_percent_of_the_mean_size": 20.0, "mean_absolute_difference_in_changes_between_members_as_percent_of_their_mean_size": 29.2}}}, {"quantity": "the work of adhesion (the least, where several interfaces were parted), in J/m²", "methods_and_checks": ["Plane-wave DFT, at 0 K, with the other methods as single points. Works of adhesion missed our lab check, on 12 similar pairs, nearly all with Cu. Clean cells at 0 K differed from the measurements, most of which were made hot, by 99% of their size on average (10 too high)."], "members": [{"member": "Cu(111)", "note": "9:7:9 cells of Cu:W:Cu, with their closest rows 7° apart and strains of up to 1.7%.", "r²SCAN": 3.82, "PBEsol": 4.05, "RPBE": 3.1}, {"member": "Ir(111)", "note": "15:14:15 cells of Ir:W:Ir, with their closest rows 11° apart and strains of up to 1.8%.", "r²SCAN": 5.5, "PBEsol": 5.7, "RPBE": 4.71}, {"member": "Mo(110)", "note": "4:4:4 cells of Mo:W:Mo, with their closest rows 0° apart and strains of up to 0.4%.", "r²SCAN": 6.57, "PBEsol": 6.7, "RPBE": 5.74}, {"member": "Rh(111)", "note": "6:5:6 cells of Rh:W:Rh, with their closest rows 19° apart and strains of up to 2.6%.", "r²SCAN": 5.26, "PBEsol": 5.5, "RPBE": 4.49}], "agreement": {"margin": 0.05, "all methods": {"on_each_member's_sign": {"agree": 4, "disagree": 0}, "on_each_pair's_order": {"agree": 6, "disagree": 0}}, "PBEsol against r²SCAN": {"on_each_member's_sign": {"agree": 4, "disagree": 0}, "on_each_pair's_order": {"agree": 6, "disagree": 0}, "mean_difference": 0.2, "mean_absolute_difference_as_percent_of_the_mean_size": 3.8, "mean_absolute_difference_in_changes_between_members_as_percent_of_their_mean_size": 4.2}, "RPBE against r²SCAN": {"on_each_member's_sign": {"agree": 4, "disagree": 0}, "on_each_pair's_order": {"agree": 6, "disagree": 0}, "mean_difference": -0.777, "mean_absolute_difference_as_percent_of_the_mean_size": 14.7, "mean_absolute_difference_in_changes_between_members_as_percent_of_their_mean_size": 4.1}}}]}